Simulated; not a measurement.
{"series": "Ti(CH3)Cl3* + Al* → Ti(CH3)Cl2* + AlCl* on γ-TiAl(110)", "what_changes": "the layer that covers the face", "about": "These values are gathered from the members' own records, and the series may have further members that aren't given here. A pair of members is compared in the methods that have both. The methods disagree on it if two put it in opposite orders, each by more than any stated margin, and it's otherwise too close to tell if one is within that margin. Signs are counted likewise. A percentage is null where the mean size is within the margin. Agreement between methods doesn't show that they're right.", "quantities": [{"quantity": "the top above the reactants, in eV", "methods_and_checks": ["Plane-wave PAW DFT. rev-vdW-DF2 made the structures and vibrations, from starts that learned potentials proposed, and r²SCAN+rVV10, optB88-vdW and RPBE are single points on those structures. optB88-vdW is close kin to rev-vdW-DF2, so their agreement shows little. RPBE has no dispersion, so it binds large fragments too weakly, to the slab and to each other. A star marks what is adsorbed. Energies are electronic, with no zero-point energy unless they say so. PET-MAD ran with D3 dispersion. A covered cell keeps its whole layer, and no barrier to getting through that is counted. Against 15 barriers of small molecules on Ru, Rh, Ir and NiAl, derived from measurements (three are those of functionals that match molecular beams, one of them RPBE), the mean absolute error was 0.41 eV (46% of the mean size) in rev-vdW-DF2, 0.50 (55%) in r²SCAN+rVV10, 0.35 (39%) in optB88-vdW and 0.16 (18%) in RPBE. On average rev-vdW-DF2 put the 7 from the gas 0.56 eV (77%) too low, the 5 splittings on the surface 0.29 eV (31%) too low and the 3 recombinations 0.28 eV (22%) too high. In rev-vdW-DF2, 29 differences between them of over 0.2 eV (0.87 on average) were 58% off, and 86% had the right sign. So rev-vdW-DF2 missed our pass mark (0.2 eV and 25%, with differences under 50% off and 85% right in sign). RPBE met it. Trends between faces are barely tested. No measured case had a halogen, a precursor or a large ligand, or was on Mo or a silicide. That check is of clean faces. Among spectators only two values were checked, water's binding among O on Ru and CO's barrier to burning among O on Rh (with 0.44 of a layer, against the measured 0.5), and the mean absolute error was 0.18 eV (20% of the mean size) in rev-vdW-DF2, 0.33 (37%) in r²SCAN+rVV10, 0.18 (21%) in optB88-vdW and 0.27 (30%) in RPBE. These are too few for a pass."], "members": [{"member": "none", "rev-vdW-DF2": 0.23, "r²SCAN+rVV10": 0.25, "optB88-vdW": 0.24, "RPBE": 0.29}, {"member": "Al*, 24 in the cell, or 17.5 a nm²", "note": "On the lowest proposed path DFT couldn't converge this step's saddle, so the barrier is only an estimate, which may be too high or too low. Its own record lists doubts.", "rev-vdW-DF2": -0.05, "r²SCAN+rVV10": -0.13, "optB88-vdW": -0.03, "RPBE": -0.07}], "agreement": {"margin": 0.05, "all methods but RPBE": {"on_each_member's_sign": {"agree": 1, "disagree": 0, "too_close_to_tell": 1}, "on_each_pair's_order": {"agree": 1, "disagree": 0}}, "all methods": {"on_each_member's_sign": {"agree": 1, "disagree": 0, "too_close_to_tell": 1}, "on_each_pair's_order": {"agree": 1, "disagree": 0}}, "r²SCAN+rVV10 against rev-vdW-DF2": {"on_each_member's_sign": {"agree": 1, "disagree": 0, "too_close_to_tell": 1}, "on_each_pair's_order": {"agree": 1, "disagree": 0}, "mean_difference": -0.03, "mean_absolute_difference_as_percent_of_the_mean_size": 35.7, "mean_absolute_difference_in_changes_between_members_as_percent_of_their_mean_size": 35.7}, "optB88-vdW against rev-vdW-DF2": {"on_each_member's_sign": {"agree": 1, "disagree": 0, "too_close_to_tell": 1}, "on_each_pair's_order": {"agree": 1, "disagree": 0}, "mean_difference": 0.015, "mean_absolute_difference_as_percent_of_the_mean_size": 10.7, "mean_absolute_difference_in_changes_between_members_as_percent_of_their_mean_size": 3.6}, "RPBE against rev-vdW-DF2": {"on_each_member's_sign": {"agree": 1, "disagree": 0, "too_close_to_tell": 1}, "on_each_pair's_order": {"agree": 1, "disagree": 0}, "mean_difference": 0.02, "mean_absolute_difference_as_percent_of_the_mean_size": 28.6, "mean_absolute_difference_in_changes_between_members_as_percent_of_their_mean_size": 28.6}}}]}